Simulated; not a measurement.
{"material": "Im-3m Cr(100) on I-42d AgGaS₂(101)", "family": "metals on semiconductors and insulators", "design": {"substrate": "AgGaS2", "film": "Cr", "fit": 1}, "method": "One abrupt interface between two stoichiometric slabs in vacuum, at 0 K, with the film strained to the substrate. Indices are on the axes of each space group's standard setting. Each crystal was relaxed beforehand in r²SCAN+rVV10 in VASP. The learned potential PET-MAD ranked its faces and endings, and with D3 chose the arrangement, and but for magnetic metals and some other magnets set the film's thinning and inner displacements and each slab's far face, which DFT holds as they are. r²SCAN+rVV10 in our DFT code (PAW, 480 eV, dipole correction) relaxed up to 6 Å on each side of the interface, and the same atoms of each slab alone, for up to three pairs of endings. The values are those of the pair with the highest work of separation less the cost of its two cuts, which is the potential's less what the bare slabs gain in DFT. Band edges are those of the unstrained bulk crystals in HSE06, plus any spin–orbit shift from r²SCAN in VASP, lined up by the atoms' potentials in each slab's middle, and followed to the interface along any field there.", "check_against_measurements": {"summary": "The barriers were compared with published measurements on 249 pairs, whatever face was measured and with a pair's two barriers related by its measured gap, and were 0.45 eV off for electrons and 0.53 for holes (root mean square), with the largest misses on wide gaps. Their differences between two substrates under one metal beat predicting none, though for electrons only narrowly without the gaps of over 5 eV, but those between two metals on one substrate didn't: they were 0.44 eV off against 0.38, though 70% of those measured at 0.2 eV or more had the right sign. The works were compared with those of 62 pairs, mostly from liquid drops on ceramics or glass and then raised by 28% (the median by which the solid metals' calculated surface energies exceed their liquids' measured surface tensions), and were 0.76 J/m² too high on average, most of all on nitrides, SiC and diamond, and their differences were worse than predicting none (1.04 against 0.54 J/m²). The dipole is unchecked. Where two metals' barriers were calculated to differ by 0.65 eV or more, the measured difference was typically a third of that, so a ranking of metals is the calculation's, and may not hold in real contacts. The 25 electron barriers that were calculated at 0.6 eV or less, with 1.5 eV or more for holes, were 0.5 eV too low on average. About a fifth of the library was added after this comparison: most of its magnets, ordered alloys and semimetals, every crystal of over 24 atoms, and those with Pr, Nd or a noble gas. Eleven electron barriers with those metals, seven of them Cr's, were then 0.77 eV off, or 0.43 without Cr on BN, which was 2.2 eV too low. Three more were stopped unfinished.", "properties": {"electron barrier": {"bar": "missed, with an error in a change of substrate of 0.63 eV, against a bar of 0.40 and 1.31 for predicting no change", "least_change_taken_as_resolved": "0.65 eV"}, "hole barrier": {"bar": "missed, with an error in a change of substrate of 0.80 eV, against a bar of 0.40 and 1.71 for predicting no change", "least_change_taken_as_resolved": "0.8 eV"}}, "failed": {"a barrier's change between two metals on one substrate": "an error of 0.44 eV, against a bar of 0.40 and 0.38 for predicting no change", "work of separation": "an error in a change of 1.04 J/m², against a bar of 0.45 and 0.54 for predicting no change"}}, "known_limit": "Against measurements of liquid metals on crystals with a gap, this method's works of separation did worse than predicting no change. They are those of ideal, clean faces, and can be many times the measured ones, above all on diamond, SiC and nitrides. Our DFT code often warns that a k-mesh, which is shifted off Γ, lacks the crystal's symmetry. For 107 bulk crystals with that warning, the HSE06 gaps were within 0.1 eV of VASP's. Its effect on the slabs is untested.", "warnings": ["r²SCAN makes chromium's moments several times too large, and its real order is a spin-density wave, so these values needn't be real chromium's.", "Chromium's calculated lattice constant is 2.3% over the measured one, so the strains aren't real chromium's.", "Nothing tests how far the two crystals would react in time, or whether this interface could be grown. Other faces, endings or oxygen contents can give very different values."], "caution": "Some of these results are doubtful; see the notes after them.", "substrate": {"formula": "AgGaS2", "space_group": "I-42d", "lattice_lengths_A": [5.735, 5.735, 10.313], "face": "(101)", "cells_in_the_ending": 1, "outer_planes_before_relaxing": "Ag, S at 0.6 Å, Ag at 1.3 Å, S at 2.1 Å", "on_the_relaxed_bare_face": "each element's outermost atom lies at a depth of 0.0 Å for S, 0.4 Å for Ag and 2.0 Å for Ga", "hse06_gap_eV": 2.27, "r2scan_rvv10_gap_without_spin_orbit_coupling_eV": 1.56, "spin_orbit_coupling_included": true, "bare_ionisation_energy_eV": 6.22, "bare_electron_affinity_eV": 3.95}, "film": {"formula": "Cr", "space_group": "Im-3m", "lattice_lengths_A": [2.951, 2.951, 2.951], "face": "(100)", "cells_in_the_ending": 1, "outer_planes_before_relaxing": "Cr, Cr at 1.5 Å, Cr at 3.0 Å", "space_group_note": "The group is that without the spins. The cell was relaxed in a magnetic order of lower symmetry.", "note": "The lattice lengths are the unstrained crystal's, and the bare levels the strained film's.", "bare_work_function_eV": 3.82}, "fit": "4 cells of Cr(100) on 1 of AgGaS₂(101), with [001] along [010], in 33.8 Å² and 72 atoms; the film is strained by +0.0% and −2.8% in the plane and +1.6% along its normal", "values": {"electron_barrier_eV": 0.96, "hole_barrier_eV": 1.31, "work_of_separation_J_per_m2": 2.04, "shortest_distance_across_A": 2.32, "interface_dipole_eV": -1.1}, "standard_errors": {}, "definitions": {"electron_barrier_eV": "The substrate's conduction edge less the Fermi level.", "hole_barrier_eV": "The Fermi level less the substrate's valence edge.", "work_of_separation_J_per_m2": "The energy to part the interface into two relaxed slabs, with the film still strained.", "shortest_distance_across_A": "The shortest distance between an atom of the substrate and one of the film.", "interface_dipole_eV": "How far joining raises the film's levels against the substrate's, from where a common vacuum level puts them."}, "search": ["the learned potential PET-MAD, with D3's dispersion, relaxed 32 placings of 2 pairs of endings, and has a work of separation of 3.07 J/m² for this one", "AgGaS₂ ends, before relaxing and in one cell of its face, in Ag, S at 0.6 Å, Ag at 1.3 Å, S at 2.1 Å", "Cr ends, before relaxing and in one cell of its face, in Cr, Cr at 1.5 Å, Cr at 3.0 Å", "the potential has no spin, and was given V in place of Cr", "in the search, magnetic Cr kept its bulk's structure throughout"], "other_endings": ["in the same DFT with AgGaS₂ ending in S, Ga at 0.4 Å, S at 1.1 Å, Ga at 1.7 Å, which ranks 0.21 J/m² behind: electron barrier 0.62 eV, hole barrier 1.65 eV, dipole −1.11 eV and work of separation 1.83 J/m², with a bare ionisation energy of 6.58 eV for AgGaS₂ and Cr–S nearest across (its joined cell's furthest atom, of Ga, moved 2.41 Å; less sure, for a rearranged joined cell and the start of a reaction or of mixing)"], "bonding": "shortest distance across 2.32 Å (Cr–S, the film's atom first); contacts within 1.17 times their covalent radii and 0.7 Å of both atoms' shortest: Cr–S 14.8 per nm² at 2.32–2.51 Å, Cr–Ag 23.6 per nm² at 2.66–3.00 Å", "magnetism": ["bulk Cr is antiferromagnetic, with 2.7 µB on Cr, which came lowest from 3 collinear starts in VASP's r²SCAN before it was relaxed, by 293 meV for each magnetic atom; longer and non-collinear orders weren't tried, and the real crystal's may differ", "in our DFT code's spheres, which differ from VASP's, its magnetic atoms nearest the interface have 2.7 to 2.9 µB on Cr, against 3.2 µB on Cr at the bare face; inside the slab they have 2.4 µB on Cr", "Cr's cells are counted as magnetic ones, and its slab's moments needn't cancel", "with spins started as in the bulk, the joined cell has −0.6 µB, and its parts 0.0"], "moments_of_the_structures_atoms_bohr_magnetons": [-0.0, 0.0, -0.0, 0.0, -0.0, -0.0, -0.0, -0.0, -0.0, 0.0, -0.0, -0.0, -0.0, -0.0, -0.0, -0.0, -0.0, -0.0, 0.0, -0.0, -0.0, 0.0, -0.0, -0.0, 0.0, -0.0, -0.0, 0.0, -0.0, -0.0, 0.0, 0.0, -0.0, 0.0, 0.01, -0.0, 0.02, 0.04, -0.03, 0.06, -3.26, 2.61, -2.43, 2.42, -2.37, 2.37, -2.43, 2.9, -3.26, 2.61, -2.41, 2.43, -2.35, 2.41, -2.29, 2.84, -3.26, 2.61, -2.43, 2.43, -2.39, 2.41, -2.4, 2.79, -3.26, 2.61, -2.42, 2.42, -2.37, 2.37, -2.37, 2.73], "structure": {"cell_A": [[5.735, 0.0, 0.0], [2.867, 5.9, 0.0], [0.0, 0.0, 50.4]], "symbols": "S Ga S Ga S Ag S Ag S Ga S Ga S Ag S Ag S Ga S Ga S Ag S Ag S Ga S Ga S Ag S Ag S Ga S Ga S Ag S Ag Cr Cr Cr Cr Cr Cr Cr Cr Cr Cr Cr Cr Cr Cr Cr Cr Cr Cr Cr Cr Cr Cr Cr Cr Cr Cr Cr Cr Cr Cr Cr Cr", "substrate_atoms": 40, "positions_from_the_learned_potential_A": [[4.38, 3.41, 7.43], [5.39, 5.06, 8.44], [1.59, 1.16, 8.22], [2.87, 2.86, 8.99], [7.29, 4.71, 9.55], [5.86, 0.82, 10.26], [4.06, 2.48, 10.93], [5.73, 4.29, 11.53], [1.43, 0.33, 12.38], [2.87, 2.05, 12.82], [7.39, 3.87, 13.44], [2.87, 5.69, 14.07], [4.3, 1.51, 14.51], [5.73, 3.44, 15.32], [4.08, 5.26, 15.95], [2.87, 1.19, 16.58], [7.17, 3.12, 17.39], [2.87, 4.83, 17.83], [4.52, 0.76, 18.46], [5.73, 2.58, 19.08], [4.3, 4.3, 19.52], [2.87, 0.33, 20.33], [1.22, 2.15, 20.96], [2.87, 3.97, 21.59], [4.3, 0.0, 22.4], [5.73, 1.72, 22.84], [4.52, 3.54, 23.47], [5.73, 5.37, 24.09], [1.43, 1.18, 24.53], [2.87, 3.11, 25.35], [6.95, 4.94, 25.97], [5.81, 0.84, 26.64], [4.28, 2.72, 27.35], [5.68, 4.44, 27.8], [1.68, 0.37, 28.52], [3.15, 2.06, 29.29], [7.17, 3.73, 29.5], [8.23, 5.77, 30.47], [5.25, 5.7, 31.52], [5.24, 2.63, 30.71], [8.14, 5.68, 42.97], [6.7, 4.21, 41.47], [8.14, 5.68, 39.98], [6.7, 4.21, 38.48], [8.14, 5.68, 36.98], [6.7, 4.21, 35.48], [8.14, 5.68, 33.98], [6.7, 4.21, 32.48], [5.27, 5.68, 42.97], [3.84, 4.21, 41.47], [5.27, 5.68, 39.98], [3.84, 4.21, 38.48], [5.27, 5.68, 36.98], [3.84, 4.21, 35.48], [5.27, 5.68, 33.98], [3.84, 4.21, 32.48], [2.4, 2.73, 42.97], [0.97, 1.26, 41.47], [2.4, 2.73, 39.98], [0.97, 1.26, 38.48], [2.4, 2.73, 36.98], [0.97, 1.26, 35.48], [2.4, 2.73, 33.98], [0.97, 1.26, 32.48], [5.27, 2.73, 42.97], [3.84, 1.26, 41.47], [5.27, 2.73, 39.98], [3.84, 1.26, 38.48], [5.27, 2.73, 36.98], [3.84, 1.26, 35.48], [5.27, 2.73, 33.98], [3.84, 1.26, 32.48]], "relaxed_positions_A": [[4.38, 3.41, 7.43], [5.39, 5.06, 8.44], [1.59, 1.16, 8.22], [2.87, 2.86, 8.99], [7.29, 4.71, 9.55], [5.86, 0.82, 10.26], [4.06, 2.48, 10.93], [5.73, 4.29, 11.53], [1.43, 0.33, 12.38], [2.87, 2.05, 12.82], [7.39, 3.87, 13.44], [2.87, 5.69, 14.07], [4.3, 1.51, 14.51], [5.73, 3.44, 15.32], [4.08, 5.26, 15.95], [2.87, 1.19, 16.58], [7.17, 3.12, 17.39], [2.87, 4.83, 17.83], [4.52, 0.76, 18.46], [5.73, 2.58, 19.08], [4.3, 4.3, 19.52], [2.87, 0.33, 20.33], [1.22, 2.15, 20.96], [2.87, 3.97, 21.59], [4.3, 0.0, 22.4], [5.73, 1.72, 22.84], [4.52, 3.54, 23.47], [5.73, 5.37, 24.09], [1.43, 1.18, 24.53], [2.87, 3.11, 25.35], [6.95, 4.94, 25.97], [5.8, 0.84, 26.64], [4.29, 2.74, 27.34], [5.72, 4.44, 27.83], [1.69, 0.37, 28.5], [3.14, 2.05, 29.27], [7.18, 3.73, 29.56], [8.29, 5.79, 30.45], [5.2, 5.7, 31.53], [5.16, 2.63, 30.69], [8.12, 5.68, 42.97], [6.69, 4.21, 41.47], [8.12, 5.68, 39.97], [6.69, 4.21, 38.47], [8.12, 5.68, 37.0], [6.69, 4.2, 35.51], [8.11, 5.68, 34.03], [6.75, 4.17, 32.45], [5.26, 5.68, 42.97], [3.82, 4.21, 41.47], [5.26, 5.68, 39.97], [3.82, 4.21, 38.47], [5.26, 5.68, 36.99], [3.82, 4.2, 35.53], [5.26, 5.67, 34.04], [3.8, 4.18, 32.6], [2.39, 2.73, 42.97], [0.96, 1.26, 41.47], [2.39, 2.73, 39.97], [0.96, 1.26, 38.47], [2.39, 2.73, 37.01], [0.95, 1.25, 35.53], [2.38, 2.72, 34.05], [0.93, 1.27, 32.63], [5.26, 2.73, 42.97], [3.82, 1.26, 41.47], [5.26, 2.73, 39.97], [3.82, 1.26, 38.47], [5.26, 2.73, 37.0], [3.82, 1.26, 35.52], [5.25, 2.74, 34.03], [3.8, 1.29, 32.54]], "largest_force_eV_per_A": 0.033}, "notes_on_the_results": {"warnings": ["The joined cell has rearranged, moving an atom of S in AgGaS₂ by 2.7 Å, and another search could end elsewhere.", "The crystals have begun to react or mix, and the values include that. These atoms have lost at least half of their shortest bonds to their own crystal, and are bonded to the other: 1 S of AgGaS₂ (from Ag to Cr)."]}, "run_times": ["structure search with the learned potential PET-MAD and D3 (72 atoms): 179 s on 16 vCPUs (AMD EPYC).", "r²SCAN+rVV10 potentials and edges of a bulk crystal in our DFT code (8 atoms): 6 s on 16 vCPUs (AMD EPYC).", "HSE06 band edges of a bulk crystal in our DFT code (8 atoms): 11 s on 16 vCPUs (AMD EPYC).", "r²SCAN+rVV10 relaxation of a slab in our DFT code, 5 runs (32 to 72 atoms): 40 to 1,231 s each on 16 vCPUs (Intel Xeon).", "r²SCAN+rVV10 single point of a slab in our DFT code, 2 runs (72 atoms): 174 to 202 s each on 60 vCPUs (AMD EPYC, Intel Xeon).", "r²SCAN+rVV10 single point of a slab in our DFT code, 3 runs (32 to 40 atoms): 46 to 66 s each on 16 vCPUs (Intel Xeon)."]}